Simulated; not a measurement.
{"formula": "SrAgSeF", "space_group": "P4/nmm", "property": "Bader charges", "method": {"name": "r²SCAN, with Bader's analysis of the density", "program": "our DFT code", "known_error": "In our tests on over 100 crystals, our DFT code's and VASP's mean charges of an element differed by 0.01 e in the median, and by about 0.3 e at most, in perchlorates, where our DFT code's match a calculation with all the electrons."}, "notes": ["A Bader charge is not an oxidation state: in a salt it's usually smaller, and in an alloy it also counts how the atoms share the space.", "Our own script averages the atoms' charges, and gives any maximum of the density on a bond between two like atoms of a non-metal or metalloid to those atoms.", "The remaining notes are on the crystal's structure and ground state.", "r²SCAN puts Cu's and Ag's filled d levels too high, so such a compound's gap is typically 0.6 to 1.1 eV too narrow, and can close."], "values": {"mean_charges_e": {"Ag": 0.24, "Sr": 1.63, "Se": -1.01, "F": -0.87}, "mean_basin_volumes_Å3": {"Ag": 19.4, "Sr": 17.5, "Se": 29.7, "F": 14.1}}, "structure": {"origin_choice": 2, "cell": {"a": 4.159, "c": 9.329}, "sites": [["Ag", "2a", 0.75, 0.25, 0], ["Sr", "2c", 0.25, 0.25, 0.3523], ["Se", "2c", 0.25, 0.25, 0.8025], ["F", "2b", 0.75, 0.25, 0.5]], "relaxed_in": "r²SCAN", "starting_structure": "a calculated one, made by putting other elements into a structure from the Materials Project or the Crystallography Open Database and relaxing it with the learned potential PET-OMat"}, "ground_state": {"method": "r²SCAN", "program": "our DFT code", "energy_above_hull_meV_per_atom": 0, "magnetic_order": "none"}, "run_times": {"this_property": ["Our DFT code, r²SCAN single point with Bader charges (8 atoms, 256 k-points): 13 s on 4 vCPUs (AMD EPYC)."]}}